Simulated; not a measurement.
{"formula": "SbTe", "space_group": "P-3m1", "property": "a calculation that gave no result", "of": {"calculation": "a search for hops corrected by DFT", "settings": {"ion": "Sb", "by": "interstitial", "directions": 1}}, "method": {"name": "a search for hops corrected by DFT, for the crystal as relaxed in r²SCAN+rVV10", "program": "UPET 0.3.1, and the DFT code"}, "caution": "The crystal's structure or ground state is in some doubt; see the notes after the results.", "structure": {"cell": {"a": 4.296, "c": 24.32}, "sites": [["Sb", "2c", 0, 0, 0.1301], ["Sb", "2d", "1/3", "2/3", 0.2919], ["Sb", "2d", "1/3", "2/3", 0.5315], ["Te", "2c", 0, 0, 0.3619], ["Te", "2d", "1/3", "2/3", 0.0607], ["Te", "2d", "1/3", "2/3", 0.7888]], "relaxed_in": "r²SCAN+rVV10", "starting_structure": "a calculated one from the Materials Project"}, "ground_state": {"method": "r²SCAN+rVV10", "program": "dft", "energy_above_hull_meV_per_atom": 2, "magnetic_order": "none"}, "notes_on_the_results": {"notes": ["No barrier is given for interstitial Sb, since one candidate hop's saddle wasn't reached or wasn't sought, and the learned potential's rough energy halfway along it, 0.41 eV in this supercell, leaves open that this hop gives a lower path, once 0.40 eV is allowed for that energy's error. The search ran in the learned potential PET-MAD, in a supercell of 108 atoms that repeats every 12.9 Å, with the crystal's lattice held. The interstitial is neutral, since the crystal is a metal. As the potential relaxes it in this supercell, without DFT, the interstitial can rest in several forms. Form A is at (0.00, 0.00, 0.00), with 6 Te at 3.03 Å and 2 Sb at 3.50 Å. Form B, which is 0.08 eV higher, is at (0.01, 0.50, 0.05), with 1 Te at 2.71 Å and 2 Sb at 2.91 Å (1 atom of Te has moved 1.6 Å). Form C, which is 0.36 eV higher, is at (0.33, 0.67, 0.42), with 3 Te at 3.03 Å and 5 Sb at 2.98 to 3.40 Å. Form D, which is 0.39 eV higher, is at (0.24, 0.49, 0.40), with 1 Te at 2.76 Å and 3 Sb at 2.94 to 3.04 Å. Energies are counted from the interstitial's lowest form, and the potential's values, in the same supercell, are in brackets. Those values, all of the potential's other figures below and the lengths of the hops come from structures that the potential relaxed and DFT didn't. The interstitial's hop calculated in r²SCAN+rVV10 is one from form A to form B, of 2.52 Å, with its saddle at −0.15 eV (0.54). The potential's own energies, on structures that it relaxed and DFT didn't, give 0.54 eV in this supercell. Taken as they stand, DFT's give a path in the ab plane at 0.15 eV above the saddle that has sunk lowest. That figure fails a check, so it may be far off, and doesn't count as a value. In the supercell the potential has 0.54 eV for the saddle that limits its own easiest path, and on the same structures, with no atom moved, a second potential, PET-OMat, has 0.38 eV.", "The remaining notes are on the crystal's structure and ground state.", "Learned potentials relaxed some other structures of this formula and put them higher, and DFT didn't calculate them, so one may still be lower.", "The ground state's bands, in r²SCAN+rVV10, touch or overlap only slightly, and that functional can close a real gap."]}, "run_times": {"this_calculation": ["The learned potential PET-MAD, relaxations and nudged elastic bands for an interstitial's hops, then single points of the smaller cell in PET-OMat (109 atoms, at least 4 paths, minima and saddles relaxed again with 325 atoms): 19 min on 16 vCPUs (Intel Xeon).", "The learned potential PET-MAD, finite-difference Hessian to precondition DFT's steps, 2 runs (109 atoms): 68 to 74 s each on 4 vCPUs (Intel Xeon).", "r²SCAN+rVV10 single point, 4 runs (109 atoms, 36 k-points): 72 s to 9.2 min each on 16 vCPUs (AMD EPYC), summing to 18 min.", "Together these used 10 vCPU-hours."]}}